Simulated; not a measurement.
{"material": "amorphous SiO₂/largely crystalline HfO₂ with an oxide layer of 50% Be and 50% Zr", "family": "dipole layers between amorphous silica and largely crystalline hafnia", "design": {"dopant": "Zr", "codopant": "Be", "share": 50}, "added_cations_1e14_per_cm2": {"Be": 3.63, "Zr": 3.63}, "method": "Learned potentials made this structure. NEP89 quenched the two films, and PET-MAD relaxed them, and then, with every mass set to 25 u, melted the middle of the stack at 5000 K, held it at 3200 K for 4.5 ps, cooled it to 1400 K in 9 ps and then to 100 K, and relaxed it. r²SCAN at 500 eV (PAW, Γ point, dipole correction) then relaxed it for up to 12 steps, towards 0.12 eV/Å. Atoms tagged 0 stayed where the potentials put them, and those tagged 2 moved as one body. The undoped stacks' and crystalline oxides' values were calculated beforehand in the DFT code, with the same PAW files. A threshold shift is the vacuum step of a blank, which is the same stack with a layer of HfO₂, less this stack's.", "check_against_measurements": "This method missed its check: for six elements, differences between mean shifts were 0.32 V off, where 0.25 was allowed and predicting no change gives 0.44. That supports a large change's direction, and not its size. The other quantities are unchecked. No measured shift was compared for Be. No measured shift was compared for Zr.", "limits": "There is no silicon channel, gate metal or fixed charge, and the layer was put at the interface by hand. The potentials have no explicit long-range electrostatics. PET-MAD's energies favour large dipoles more than r²SCAN's do, so it probably exaggerates differences between layers. The slab's free faces can set its gap. The melt's height is fixed by an assumed volume for each oxide, which the added thickness mostly repeats.", "note": "This is one small glass. Its step scatters from glass to glass by 0.6 to 1.2 V, depending on the layer, so only the mean of many is a prediction. A state's shares are as the DFT code divides it among the atoms, and another division would give other shares.", "zero_of_the_shifts": "The blank only adds HfO₂ to HfO₂, which should shift nothing, yet its vacuum step lies 0.26 ± 0.05 V from that of the stack with no layer, for an unknown cause. So the zero of these shifts is unsure by about that much, and those from the blank were mostly more negative than the measured ones.", "threshold_shift_of_all_cells_V": {"mean": 0.034, "standard_error": 0.067, "cells": 128, "mean_from_the_stack_with_no_layer": 0.299}, "r2SCAN": {"vacuum_step_hafnia_less_silica_eV": -0.997, "slab_gap_eV": 4.147, "highest_filled_state_shares": {"Si": 0.0, "O": 0.95, "Hf": 0.05, "Zr": 0.0, "Be": 0.0}, "lowest_empty_state_shares": {"Si": 0.01, "O": 0.36, "Hf": 0.26, "Zr": 0.37, "Be": 0.0}, "threshold_shift_V": -0.531, "largest_force_left_eV_per_angstrom": 0.105, "dopants": {"Be": {"effective_coordination_number": 3.24, "oxygen_bond_angstrom": 1.592, "share_of_its_oxygens_on_Si": 0.67, "share_of_its_oxygens_on_Hf": 0.58}, "Zr": {"effective_coordination_number": 5.13, "oxygen_bond_angstrom": 2.081, "share_of_its_oxygens_on_Si": 0.36, "share_of_its_oxygens_on_Hf": 0.82}}, "Si_O_Si_bridges": 41, "oxygens_on_one_Si": 14, "O_O_bonds": 0}, "structure_from_the_learned_potentials": {"cell_angstrom": [10.5, 10.5, 29.0], "elements": "Si O O O O O O O O O Si O Si O O Si Si Si O O O O Si O O O O O Si O O Si O O O Si Si O O O O O O O O Si O Si O O Si Si Si O Si Si Si Si O O Si O O Si O O O Si O O Si O O O Hf Hf Hf O O Hf Hf O O O O Hf O O O Hf O O Hf O O O Hf O O Hf Hf Hf O Hf O O O O Hf O Hf O O O Hf Hf O O O O Hf O Hf O Hf O O O O Hf O O O O O O O Hf O O O O Hf Hf O O Zr O Zr O O O Be O O O O O O Zr Zr Be Be Be", "tags": "10111111100010110000100100100100111111000100100010111111100011001100011121121111111122221112121212122121122122222111212221212212122211211121122211111111111111111111", "positions_angstrom": [[5.639, 4.293, 16.181], [1.604, 3.578, 8.889], [9.226, 1.526, 9.9], [1.049, 2.656, 11.16], [5.2, 7.187, 13.851], [8.443, 9.828, 10.271], [6.687, 1.133, 12.33], [6.374, 4.491, 10.161], [4.866, 10.208, 11.072], [5.848, 6.997, 9.252], [1.526, 3.075, 7.356], [8.261, 9.441, 5.625], [9.603, 0.33, 10.965], [1.726, 1.472, 7.29], [7.869, 7.131, 14.12], [9.903, 6.571, 10.585], [8.939, 3.014, 6.271], [4.393, 4.19, 7.298], [9.164, 0.213, 7.748], [5.529, 4.785, 6.239], [2.953, 1.079, 9.989], [5.599, 0.946, 6.453], [9.341, 0.075, 6.13], [9.994, 6.782, 12.189], [7.541, 5.536, 7.809], [2.897, 3.779, 6.692], [2.457, 0.894, 12.546], [0.413, 10.182, 5.868], [8.28, 0.438, 9.068], [10.176, 4.99, 10.176], [4.138, 5.215, 8.531], [7.196, 8.347, 6.257], [1.958, 5.06, 11.171], [6.506, 9.048, 12.682], [0.516, 10.089, 10.677], [8.048, 1.871, 12.807], [1.24, 8.985, 9.68], [2.912, 2.216, 14.762], [1.435, 9.415, 8.108], [3.192, 10.084, 6.22], [8.231, 4.339, 5.568], [9.304, 0.837, 12.475], [5.116, 2.912, 7.994], [6.744, 0.899, 8.783], [8.423, 6.836, 9.986], [7.1, 5.345, 6.249], [7.702, 2.66, 7.294], [7.386, 6.855, 8.753], [2.786, 8.935, 10.191], [7.171, 6.848, 5.569], [0.977, 4.061, 10.302], [5.26, 5.54, 9.707], [2.497, 1.914, 11.292], [6.896, 4.687, 15.264], [3.788, 10.179, 9.89], [6.591, 8.122, 14.021], [5.684, 10.4, 12.409], [1.708, 10.411, 6.852], [7.702, 8.119, 7.786], [9.097, 1.572, 5.479], [3.126, 0.82, 14.018], [2.404, 10.078, 14.828], [4.488, 10.1, 8.449], [6.295, 1.896, 7.592], [0.469, 7.573, 9.83], [1.516, 5.424, 14.953], [5.653, 8.899, 6.275], [4.717, 10.113, 6.84], [10.487, 3.394, 6.782], [3.62, 3.103, 11.544], [3.396, 4.693, 11.763], [4.43, 5.801, 11.114], [4.694, 5.974, 23.521], [0.971, 5.847, 19.858], [3.18, 6.581, 14.57], [6.133, 9.478, 21.994], [10.084, 8.702, 16.946], [1.046, 10.114, 17.27], [3.133, 3.142, 17.422], [7.768, 0.62, 19.275], [2.136, 7.549, 19.486], [1.092, 9.331, 19.922], [6.76, 2.444, 19.549], [6.226, 6.02, 19.896], [2.252, 5.976, 23.47], [0.882, 2.477, 21.989], [9.945, 9.476, 23.52], [5.018, 0.727, 21.703], [3.399, 5.906, 19.039], [4.548, 1.972, 18.112], [9.63, 0.963, 18.921], [10.267, 7.727, 21.706], [3.045, 9.67, 16.961], [5.019, 7.725, 21.707], [3.641, 8.435, 18.5], [10.268, 4.227, 21.705], [8.755, 3.546, 15.59], [2.252, 2.477, 23.462], [6.335, 7.546, 17.684], [8.799, 4.225, 23.098], [6.136, 2.476, 21.999], [7.323, 4.444, 19.226], [9.945, 5.976, 23.52], [7.393, 7.748, 19.336], [7.068, 0.804, 17.399], [5.018, 4.225, 21.706], [2.294, 0.724, 21.507], [8.681, 4.158, 17.561], [0.884, 5.977, 21.994], [2.252, 9.48, 23.467], [3.546, 4.224, 23.095], [7.503, 2.479, 23.476], [7.546, 4.222, 21.514], [4.32, 5.262, 15.941], [2.449, 4.046, 19.328], [10.204, 5.717, 18.039], [7.546, 0.732, 21.514], [1.145, 2.559, 19.863], [7.545, 7.726, 21.513], [4.693, 9.475, 23.518], [3.546, 0.724, 23.092], [10.365, 8.82, 14.912], [6.133, 5.975, 21.996], [5.876, 4.694, 17.761], [3.547, 7.725, 23.096], [7.503, 9.48, 23.467], [6.56, 9.536, 19.874], [2.296, 4.228, 21.508], [3.062, 0.629, 18.483], [8.798, 7.726, 23.097], [9.947, 2.475, 23.518], [10.267, 0.726, 21.702], [9.144, 4.946, 14.269], [0.072, 2.819, 15.632], [4.694, 2.474, 23.521], [4.058, 2.928, 19.718], [9.647, 6.739, 16.357], [1.086, 0.667, 19.171], [7.503, 5.977, 23.469], [7.886, 1.932, 14.506], [0.889, 7.503, 17.889], [2.296, 7.726, 21.512], [0.883, 9.476, 21.993], [8.799, 0.726, 23.097], [4.558, 0.332, 16.504], [8.098, 3.267, 12.094], [1.842, 3.596, 15.846], [5.52, 2.683, 16.206], [4.636, 6.682, 17.638], [1.737, 7.696, 13.759], [8.688, 6.051, 19.319], [4.731, 0.373, 13.728], [1.309, 9.043, 14.363], [8.699, 8.954, 18.33], [1.117, 4.413, 17.658], [3.538, 7.772, 16.139], [6.655, 9.253, 15.195], [3.821, 5.122, 13.263], [6.646, 5.288, 12.681], [6.333, 0.664, 15.624], [10.175, 6.758, 14.18], [7.078, 4.306, 11.548], [5.295, 5.947, 12.782], [7.552, 5.521, 13.957]]}, "structure_after_r2SCAN": {"cell_angstrom": [10.5, 10.5, 29.0], "elements": "Si O O O O O O O O O Si O Si O O Si Si Si O O O O Si O O O O O Si O O Si O O O Si Si O O O O O O O O Si O Si O O Si Si Si O Si Si Si Si O O Si O O Si O O O Si O O Si O O O Hf Hf Hf O O Hf Hf O O O O Hf O O O Hf O O Hf O O O Hf O O Hf Hf Hf O Hf O O O O Hf O Hf O O O Hf Hf O O O O Hf O Hf O Hf O O O O Hf O O O O O O O Hf O O O O Hf Hf O O Zr O Zr O O O Be O O O O O O Zr Zr Be Be Be", "tags": "10111111100010110000100100100100111111000100100010111111100011001100011121121111111122221112121212122121122122222111212221212212122211211121122211111111111111111111", "positions_angstrom": [[5.574, 4.244, 16.135], [1.604, 3.578, 8.889], [9.244, 1.501, 9.904], [1.015, 2.634, 11.147], [5.168, 7.122, 13.84], [8.416, 9.812, 10.256], [6.669, 1.056, 12.333], [6.367, 4.482, 10.142], [4.834, 10.214, 11.041], [5.848, 6.997, 9.252], [1.526, 3.075, 7.356], [8.261, 9.441, 5.625], [9.587, 0.285, 10.961], [1.726, 1.472, 7.29], [7.83, 7.084, 14.082], [9.895, 6.543, 10.56], [8.939, 3.014, 6.271], [4.393, 4.19, 7.298], [9.164, 0.213, 7.748], [5.529, 4.785, 6.239], [2.894, 1.048, 9.947], [5.599, 0.946, 6.453], [9.341, 0.075, 6.13], [9.976, 6.731, 12.159], [7.541, 5.536, 7.809], [2.897, 3.779, 6.692], [2.421, 0.854, 12.497], [0.413, 10.182, 5.868], [8.28, 0.438, 9.068], [10.153, 4.964, 10.145], [4.138, 5.215, 8.531], [7.196, 8.347, 6.257], [1.933, 5.033, 11.16], [6.422, 8.966, 12.624], [0.492, 10.031, 10.679], [8.018, 1.814, 12.801], [1.23, 8.95, 9.669], [2.862, 2.164, 14.723], [1.435, 9.415, 8.108], [3.192, 10.084, 6.22], [8.231, 4.339, 5.568], [9.281, 0.784, 12.472], [5.116, 2.912, 7.994], [6.744, 0.899, 8.783], [8.415, 6.831, 9.981], [7.1, 5.345, 6.249], [7.702, 2.66, 7.294], [7.386, 6.855, 8.753], [2.775, 8.901, 10.183], [7.171, 6.848, 5.569], [0.951, 4.039, 10.294], [5.256, 5.54, 9.706], [2.462, 1.886, 11.256], [6.84, 4.634, 15.228], [3.754, 10.162, 9.872], [6.552, 8.067, 13.981], [5.64, 10.348, 12.389], [1.708, 10.411, 6.852], [7.702, 8.119, 7.786], [9.097, 1.572, 5.479], [3.072, 0.768, 13.977], [2.351, 10.029, 14.78], [4.488, 10.1, 8.449], [6.295, 1.896, 7.592], [0.467, 7.531, 9.794], [1.476, 5.392, 14.904], [5.653, 8.899, 6.275], [4.717, 10.113, 6.84], [10.487, 3.394, 6.782], [3.589, 3.069, 11.497], [3.377, 4.658, 11.734], [4.412, 5.777, 11.106], [4.621, 5.912, 23.47], [0.884, 5.792, 19.805], [3.134, 6.56, 14.521], [6.06, 9.416, 21.944], [10.012, 8.654, 16.893], [0.979, 10.052, 17.23], [3.05, 3.096, 17.369], [7.69, 0.558, 19.223], [2.052, 7.495, 19.436], [1.01, 9.266, 19.877], [6.671, 2.379, 19.486], [6.143, 5.964, 19.837], [2.18, 5.914, 23.419], [0.81, 2.415, 21.938], [9.872, 9.414, 23.47], [4.945, 0.665, 21.652], [3.303, 5.844, 18.984], [4.455, 1.929, 18.069], [9.552, 0.887, 18.875], [10.194, 7.665, 21.656], [2.981, 9.618, 16.921], [4.946, 7.663, 21.657], [3.559, 8.375, 18.46], [10.196, 4.165, 21.654], [8.696, 3.497, 15.562], [2.18, 2.415, 23.412], [6.255, 7.501, 17.632], [8.726, 4.163, 23.047], [6.063, 2.414, 21.948], [7.248, 4.386, 19.174], [9.872, 5.914, 23.47], [7.32, 7.696, 19.282], [7.048, 0.756, 17.333], [4.945, 4.163, 21.656], [2.221, 0.662, 21.456], [8.619, 4.095, 17.523], [0.811, 5.915, 21.944], [2.18, 9.418, 23.417], [3.473, 4.162, 23.044], [7.43, 2.417, 23.426], [7.473, 4.16, 21.463], [4.253, 5.214, 15.904], [2.361, 3.991, 19.273], [10.129, 5.678, 18.002], [7.473, 0.67, 21.463], [1.064, 2.502, 19.805], [7.472, 7.664, 21.462], [4.62, 9.413, 23.468], [3.474, 0.662, 23.042], [10.342, 8.759, 14.867], [6.06, 5.913, 21.946], [5.812, 4.652, 17.709], [3.474, 7.663, 23.046], [7.43, 9.418, 23.417], [6.482, 9.476, 19.818], [2.223, 4.166, 21.458], [2.981, 0.57, 18.433], [8.725, 7.664, 23.046], [9.874, 2.413, 23.467], [10.194, 0.664, 21.652], [9.107, 4.898, 14.252], [0.015, 2.776, 15.573], [4.621, 2.412, 23.47], [3.97, 2.873, 19.67], [9.589, 6.695, 16.309], [1.011, 0.599, 19.134], [7.43, 5.915, 23.419], [7.847, 1.881, 14.487], [0.813, 7.454, 17.841], [2.223, 7.664, 21.462], [0.81, 9.414, 21.942], [8.726, 0.664, 23.047], [4.507, 0.265, 16.473], [8.058, 3.2, 12.069], [1.778, 3.562, 15.796], [5.46, 2.633, 16.169], [4.562, 6.624, 17.608], [1.717, 7.659, 13.683], [8.604, 5.993, 19.271], [4.676, 0.316, 13.7], [1.27, 8.992, 14.303], [8.64, 8.88, 18.297], [1.031, 4.375, 17.593], [3.47, 7.722, 16.098], [6.624, 9.215, 15.134], [3.795, 5.062, 13.241], [6.623, 5.233, 12.666], [6.27, 0.621, 15.585], [10.155, 6.7, 14.153], [7.063, 4.265, 11.532], [5.266, 5.872, 12.796], [7.529, 5.474, 13.943]]}, "run_times": ["melt and quench of 2 cells with the learned potential PET-MAD, 64 runs (164 atoms): 2,131 to 5,766 s each on 4 vCPUs (AMD EPYC, Intel Xeon).", "r²SCAN relaxation, 128 runs (164 atoms): 101 to 643 s each on 16 vCPUs (AMD EPYC, Intel Xeon).", "HSE06 single point, 4 runs (164 atoms): 531 to 794 s each on 16 vCPUs (AMD EPYC, Intel Xeon)."]}